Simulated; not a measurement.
{"formula": "YN", "space_group": "P6_3/mmc", "property": "effective masses", "method": {"name": "r²SCAN without spin–orbit coupling or phonons, as the bare bands' conductivity masses, averaged over each edge's carriers at 300 K", "program": "The DFT code and BoltzTraP2 26.3.1", "known_error": "In our tests against HSE06 with spin–orbit coupling, r²SCAN's mean masses were 8% off for the electrons of 12 semiconductors and 13% off for the holes of nine, which were mostly too light."}, "notes": ["A carrier's mass is the harmonic mean over directions.", "The distance to the next band is the least at one k-point, among the states within 0.1 eV of the edge.", "The remaining notes are on the crystal's structure and ground state.", "The gap in r²SCAN is typically 20 to 30% too narrow, by our tests."], "values": {"electron_mass_mₑ": 0.38, "electron_masses_by_direction_mₑ": {"in the ab plane": 0.59, "along c": 0.22}, "electron_density_of_states_mass_mₑ": 0.67, "effective_density_of_conduction_states_at_300_K_per_cm3": 1.4e+19, "conduction_bottom_at": "K", "distance_to_the_next_conduction_band_eV": 0.78, "hole_mass_mₑ": 0.41, "hole_masses_by_direction_mₑ": {"in the ab plane": 1.1, "along c": 0.18}, "hole_density_of_states_mass_mₑ": 0.58, "effective_density_of_valence_states_at_300_K_per_cm3": 1.1e+19, "valence_top_at": "Γ", "distance_to_the_next_valence_band_eV": 1.2}, "structure": {"cell": {"a": 4.019, "c": 4.904}, "sites": [["Y", "2c", "1/3", "2/3", 0.25], ["N", "2d", "1/3", "2/3", 0.75]], "relaxed_in": "r²SCAN", "starting_structure": "a calculated one from the Materials Project"}, "ground_state": {"method": "r²SCAN", "program": "dft", "energy_above_hull_meV_per_atom": 105, "magnetic_order": "none"}, "notes_on_the_results": {"notes": ["The remaining notes are on the crystal's structure and ground state.", "The crystal lies 105 meV per atom above another structure of this formula, a measured one (COD 1538753) in space group Fm-3m."]}, "run_times": {"this_property": ["r²SCAN single point with band energies, 6 runs (4 atoms, 180 k-points): from 6 s (bands at 70 k-points) to 8 s (bands at 320 k-points) on 4 vCPUs (AMD EPYC), summing to 41 s.", "BoltzTraP2, band interpolation and Boltzmann transport (4 atoms, 2 bands, 413 irreducible k-points): 87 s on 4 vCPUs (AMD EPYC).", "Together these used 8.5 vCPU-minutes."]}}